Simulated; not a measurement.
{"step": "Al(CH3)3* → Al(CH3)2* + CH3*", "covered_by": "F*, 12 in the cell, or 10.8 a nm²", "face": "Mo(321)", "about": "Part of a network of reactions for the thermal atomic layer deposition of Mo on itself. The slab was cut from the crystal at rev-vdW-DF2's lattice (a = 3.149 Å), and is 8.2 Å thick, with its lowest 45% of atoms held. It has narrow (110) terraces, between close-packed steps. In rev-vdW-DF2's tests of this slab with Cl, CO and an adatom, a finer k-mesh than the energies' moved an energy of adsorption by up to 0.02 eV (0.9%), a wider cell (where the site was the same) by 0.010 eV (0.5%), and more held layers by 0.007 eV (0.4%), where the percentages are of those energies' mean size.", "method": "Plane-wave PAW DFT in our DFT code. rev-vdW-DF2 made the structures and vibrations, from starts that learned potentials proposed, and r²SCAN+rVV10, optB88-vdW and RPBE are single points on those structures. optB88-vdW is close kin to rev-vdW-DF2, so their agreement shows little. RPBE has no dispersion, so it binds large fragments too weakly, to the slab and to each other. A star marks what is adsorbed. Energies are electronic, with no zero-point energy unless they say so. PET-MAD ran with D3 dispersion. The slab is Mo66, with its lowest 30 atoms held, in a cell of 1.11 nm² by 27.5 Å, with a dipole correction. Its k-mesh is 2×2 shifted for structures and 3×3 for energies, which are extrapolated from a Gaussian smearing of 0.2 eV. Each energy had a search for lower electronic states. rev-vdW-DF2's also tested for a magnet, and the other methods have spin only where it found one. In a bond or a structure the slab's atoms are marked (s) and the layer's (l), and z is from the slab's highest atom under the layer alone. Atoms count as bonded within 1.22 times the sum of their covalent radii plus 0.1 Å, and hollows of different stacking aren't told apart. Wavenumbers are with the slab held still, so by the reduced mass the stretch of a bond to one of its atoms is too low, by up to about half where that atom is much the lighter. The layer is held still too, so the stretch of a heavy atom's bond to one of its light atoms can be several times too low. The layer's copies are spectators, and whatever the equation names is added to them. Every structure has that same count, which stay whole on the slab but are arranged anew, and its energy is taken against the layer alone, as its own search arranged it, which needn't be the lowest way. What is added can squeeze the spectators into the rest of a small cell, which can cost more than on a wide face at this coverage. Only a metal atom that is added, bare or in a complex, may bond to spectators, and not if one of its ligands is their like. Any other bond to one counts as another species, and so as another step. Whether such a layer would form, or last at a process's temperature, isn't tested here. Each reactant and product is at its lowest found, in a cell of its own with the whole layer. But Al(CH3)3* was sought by landing the free molecule, so a lower form may lie behind a barrier. A path may pass through such a form, and the values still count from the given one.", "the_layer_alone_in_rev-vdW-DF2": {"copies_by_their_bonds": {"F to 2 Mo": 6, "F to 3 Mo": 6}}, "search": "The learned potential PET-MAD began 18 scans and 40 guesses with the bonds half made, tried tops in 64 further arrangements of the spectators, and refined the lowest. DFT tried 2 of its lowest paths, and a lower one may exist. Moves between sites, of the spectators too, are taken to be faster than the step.", "known_errors": ["Against 15 barriers of small molecules on Ru, Rh, Ir and NiAl, derived from measurements (three are those of functionals that match molecular beams, one of them RPBE), the mean absolute error was 0.41 eV (46% of the mean size) in rev-vdW-DF2, 0.50 (55%) in r²SCAN+rVV10, 0.35 (39%) in optB88-vdW and 0.16 (18%) in RPBE. On average rev-vdW-DF2 put the 7 from the gas 0.56 eV (77%) too low, the 5 splittings on the surface 0.29 eV (31%) too low and the 3 recombinations 0.28 eV (22%) too high. In rev-vdW-DF2, 29 differences between them of over 0.2 eV (0.87 on average) were 58% off, and 86% had the right sign. So rev-vdW-DF2 missed our pass mark (0.2 eV and 25%, with differences under 50% off and 85% right in sign). RPBE met it. Trends between faces are barely tested. No measured case had a halogen, a precursor or a large ligand, or was on Mo or a silicide.", "In all 26 whole reactions that were checked against tabulated enthalpies (of metal halides, carbonyls and RuO₄), all four methods put the way from the gaseous precursor to the film too far uphill, by a mean 1.6 to 1.9 eV a molecule (47% to 57% of the mean size). Their spread doesn't show this error, and how it's shared among the steps is unknown.", "That check is of clean faces. Among spectators only two values were checked, water's binding among O on Ru and CO's barrier to burning among O on Rh (with 0.44 of a layer, against the measured 0.5), and the mean absolute error was 0.18 eV (20% of the mean size) in rev-vdW-DF2, 0.33 (37%) in r²SCAN+rVV10, 0.18 (21%) in optB88-vdW and 0.27 (30%) in RPBE. These are too few for a pass.", "A lower arrangement may exist. A fragment that is no step's reactant has seldom had such a start.", "Of 161 random states and tops on covered faces, a search twice as long from another seed found one lower by over 0.1 eV for 29 (18%), by 1.12 eV at most, and only a higher one for 25. It found one for 1 of the 2 that had none.", "In 14 random cases with no spin in the narrower cells, VASP's r²SCAN+rVV10 gave the saddles' heights over their two ends within 0.008 eV of this program's on average (1.0% of their mean size), and 0.04 eV at worst."], "outcome": "The top is a saddle that was converged on DFT's forces, with a negative curvature along its mode. DFT relaxations from its two sides gave the structures before and after it. Those could stop at 0.05 eV/Å, so either may be a shelf and no true minimum. The Al–C distance is already 2.63 Å in the minimum before this saddle, which is past what counts as a bond. ", "in_rev-vdW-DF2": {"apart": {"Al(CH3)3*": "no bond to the slab; Al to a spectator's F", "CH3*": "C to 2 Mo"}, "along_the_path": {"before": {"eV_against_the_top_on_the_structures_mesh": -0.05, "parting_Al1–C10_Å": 2.63, "bonded": "C to 2 Mo; Al to a spectator's F"}, "top": {"eV_against_the_top_on_the_structures_mesh": 0.0, "parting_Al1–C10_Å": 3.34, "bonded": "C to 2 Mo; Al to a spectator's F"}, "after": {"eV_against_the_top_on_the_structures_mesh": -0.45, "parting_Al1–C10_Å": 4.32, "bonded": "C to 2 Mo; Al to a spectator's F (×2)"}}, "at_the_top": {"bonds_to_the_slab_Å": {"C10–Mo(s)": [2.29, 2.37]}, "own_bonds_Å": {"Al1–C2": 1.94, "Al1–C6": 1.94}, "bader_charge_e": 0.54, "bader_charges_e": {"Al1": 2.31, "C2": -0.77, "C6": -0.76, "C10": -0.47}, "work_function_eV": {"the_layer_alone": 5.55, "with_it": 4.67}, "wavenumbers_cm-1": "35i 30 58 87 88 128 147 155 180 242 341 378 389 571 580 594 634 650 689 724 737 1148 1194 1196 1362 1381 1395 1397 1401 1403 2891 2931 2937 2954 2998 3002 3005 3025 3029", "to_the_nearest_spectators_Å": ["Al1–F(l) 1.73", "H11–F(l) 2.27", "H13–F(l) 2.53"], "structure_Å": "Al1 0.00 0.00 3.08; C2 1.55 -0.97 3.72; H3 1.47 -1.26 4.77; H4 2.46 -0.35 3.61; H5 1.72 -1.88 3.12; C6 -1.50 0.93 3.88; H7 -2.45 0.61 3.41; H8 -1.41 2.02 3.69; H9 -1.58 0.79 4.96; C10 -1.47 -2.61 1.61; H11 -1.81 -1.56 1.67; H12 -1.81 -3.17 2.49; H13 -0.36 -2.55 1.58; Mo(s) -1.21 -4.19 -0.04; Mo(s) -3.21 -2.41 0.01; F(l) -0.02 0.15 1.37; F(l) -4.05 -1.21 1.54; F(l) 1.83 -2.61 0.32"}}, "notes": ["Al(CH3)3* is bound differently on the clean face (Al to 4 Mo; C to 1 Mo (×2)), so the two faces' values are of unlike states.", "The clean face's top is no saddle.", "The two faces' tops are bound in unlike ways, so their difference includes a change of path.", "Where a top lies below the reactants or the products, the barrier is only the rise to the higher of those.", "In RPBE the reactant lies above the free molecule at this structure, so barriers and rates from that state mean little there."], "doubts": ["The barrier to getting through the layer from the gas has no estimate here, and may be what limits this step.", "Some of these results are doubtful; see the notes after them."], "notes_on_the_results": {"doubts": ["Al(CH3)3* has a pose 0.32 eV lower in rev-vdW-DF2 that counts as broken, though its Al–C distance is only 2.60 Å, so its energy depends on where a bond is taken to end.", "In rev-vdW-DF2 2 of 6 starts of Al(CH3)3* didn't stay as they were. The lowest of those became Al(CH3)2* + CH3*, 0.71 eV below the given state, which may be short-lived.", "On PET-MAD 7 of 56 starts of Al(CH3)3* broke up, so it may split where it reaches the slab, as most of those starts put it in a ready hole in the layer. Its state is only the lowest that stayed whole.", "In rev-vdW-DF2 1 of 5 starts of Al(CH3)3* on the clean face didn't stay as they were. The lowest of those became Al(CH3)2* + CH3*, 0.77 eV below the given state, which may be short-lived."]}, "run_times": ["a search for a fragment's layers with the learned potential PET-MAD (92 atoms): 2,393 s on 16 vCPUs (AMD EPYC).", "anneals by molecular dynamics, and relaxations with a learned potential, and not DFT (78 atoms): 131 s on one shared H100.", "relaxations with a learned potential, and not DFT (78 atoms): 2 s on one shared H100.", "rev-vdW-DF2 relaxation of a slab in our DFT code, 4 runs (78 atoms): 88 to 220 s each on 16 vCPUs (AMD EPYC).", "rev-vdW-DF2 single point on a slab in our DFT code, with a search for lower electronic states, 4 runs (78 to 91 atoms): 43 to 693 s each on 16 vCPUs (AMD EPYC).", "a search for a fragment's poses with the learned potential PET-MAD (79 atoms): 690 s on 16 vCPUs (AMD EPYC).", "a search for a step's saddles with the learned potential PET-MAD, 2 runs (79 to 91 atoms): 832 to 2,576 s each on 16 vCPUs (Intel Xeon).", "a search for a fragment's poses among spectators with the learned potential PET-MAD (91 atoms): 1,023 s on 16 vCPUs (AMD EPYC).", "rev-vdW-DF2 search for a saddle and its ends in our DFT code, with the learned potential PET-MAD choosing the steps, 3 runs (91 atoms): 460 to 1,416 s each on 16 vCPUs (AMD EPYC).", "r²SCAN+rVV10 single point on a slab in our DFT code, with a search for lower electronic states, 2 runs (78 to 91 atoms): 185 to 235 s each on 16 vCPUs (AMD EPYC).", "optB88-vdW single point on a slab in our DFT code, with a search for lower electronic states, 2 runs (78 to 91 atoms): 50 to 59 s each on 16 vCPUs (AMD EPYC).", "RPBE single point on a slab in our DFT code, with a search for lower electronic states, 2 runs (78 to 91 atoms): 57 to 104 s each on 16 vCPUs (AMD EPYC, Intel Xeon).", "rev-vdW-DF2 force constants of an adsorbate by finite differences in our DFT code, 3 runs (91 atoms): 427 to 598 s each on 16 vCPUs (AMD EPYC)."]}